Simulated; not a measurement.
{"formula": "Ni2AsP", "space_group": "P2_1/c", "property": "relaxed structure and formation energy", "method": {"name": "r²SCAN", "program": "dft", "known_error": "On compounds other than oxides and halides in our tests, it missed measured formation enthalpies by 0.06 eV per atom and volumes by 1.6% on average. Its competing phases and elements may have used any of our builds. Put on one zero, their energies agreed within 0.13 meV per atom in nine of ten, but about one magnetic run in fifty ended in another state."}, "notes": ["A learned potential took the relaxation's first steps, and DFT finished it. No distortion of lower symmetry was looked for, except any that an order of spins or orbitals brings, so the crystal may be unstable against one.", "The hull is built from a list of measured and predicted phases of these elements, in the same method. Most of those were relaxed by a learned potential and then loosely by DFT, which in a few left the potential's cell as it was.", "In our tests the cohesive energies of 22 transition metals missed by 0.4 eV per atom on average, and a compound carries its elements' errors in proportion.", "The states at the Fermi level are averaged over about 0.1 eV.", "A label such as Ni1 counts that element's sites, in the structure's order.", "Our list of phases has no other structure of this formula, so none was compared."], "values": {"formation_energy_eV_per_atom": -0.374, "energy_above_hull_meV_per_atom": 51, "cohesive_energy_eV_per_atom": 4.26, "band_gap_eV": 0.0, "states_at_fermi_level_per_eV_per_atom": 0.36, "unenhanced_sommerfeld_coefficient_mJ_per_K2_per_mol_of_atoms": 0.86, "density_g_per_cm3": 6.93, "volume_Å3_per_atom": 13.37, "magnetic_order": "none", "dimensions_of_bonding": 3, "is_polar": false, "nearest_neighbours_Å": {"Ni–P": 2.24, "Ni–As": 2.32}, "neighbours": {"Ni1": "4 P (2 at 2.26, 1 at 2.27 and 1 at 2.33 Å), 2 As at 2.39 and 2.94 Å and 3 Ni (2 at 2.55 and 1 at 2.72 Å) [NiP₄As₂ octahedron, uneven bonds, angles 65 to 106°]", "Ni2": "2 P at 2.24 and 3.00 Å, 4 As at 2.32 to 2.43 Å and 2 Ni at 2.55 Å [1 more Ni at 2.93 Å]", "As": "6 Ni (5 at 2.32 to 2.43 and 1 at 2.94 Å) and 1 As at 2.67 Å", "P": "6 Ni (5 at 2.24 to 2.33 and 1 at 3.00 Å) and 1 P at 2.47 Å"}, "lowest_mixture_of_other_formulas": [{"formula": "NiAs2", "space_group": "Pnnm", "share_of_atoms": 0.375, "formation_energy_eV_per_atom": -0.28, "structure_is_from": "the Materials Project"}, {"formula": "Ni5P4", "space_group": "P6_3mc", "share_of_atoms": 0.375, "formation_energy_eV_per_atom": -0.504, "structure_is_from": "the Materials Project"}, {"formula": "Ni2P", "space_group": "Fm-3m", "share_of_atoms": 0.25, "formation_energy_eV_per_atom": -0.524, "structure_is_from": "Alexandria"}], "energy_above_that_mixture_meV_per_atom": 51}, "structure": {"cell": {"a": 7.093, "b": 6.101, "c": 4.944, "beta": 90.91}, "sites": [["Ni", "4e", 0.087, 0.1983, 0.4909], ["Ni", "4e", 0.3835, 0.6979, 0.4796], ["As", "4e", 0.3775, 0.0701, 0.3116], ["P", "4e", 0.1119, 0.5538, 0.3232]], "relaxed_in": "r²SCAN", "before_relaxation": {"source": "a calculated one from the Alexandria database", "space_group": "P2_1/c", "cell": {"a": 7.175, "b": 6.134, "c": 4.979, "beta": 91.11}, "sites": [["Ni", "4e", 0.0825, 0.1972, 0.4914], ["Ni", "4e", 0.3863, 0.6948, 0.4772], ["As", "4e", 0.3741, 0.0709, 0.3139], ["P", "4e", 0.1144, 0.5525, 0.3252]]}}, "notes_on_the_results": {"notes": ["Through its 2 As and 4 P, Ni1 shares faces with 2 Ni, edges with 6 Ni, and corners with 12 Ni (Ni–P/As–Ni 108 to 138°). Through its 4 As and 2 P, Ni2 shares faces with 2 Ni, edges with 6 Ni, and corners with 12 Ni (Ni–P/As–Ni 108 to 138°).", "The formation energy is relative to ferromagnetic fcc Ni, black As (not its usual form) and black P (measured enthalpies usually start from red P or else from white P, which lies higher).", "The Ni₂P in the mixture lies 33 meV per atom below a measured form, which is in space group P-62m (COD 1537576).", "No lower state came from starting with parallel spins."]}, "run_times": {"relaxation_and_ground_state": ["The learned potential PET-OMat, first guess at the structure, which DFT may not use (16 atoms): 9 s on 4 vCPUs (AMD EPYC).", "r²SCAN single point, 2 runs (16 atoms): 19 s (48 k-points, spin-polarised) and 22 s (144 k-points, light settings) on 4 vCPUs (Intel Xeon).", "r²SCAN single point, 3 runs (16 atoms): from 10 s (144 k-points, spin-polarised, light settings) to 17 s (420 k-points) on 16 vCPUs (AMD EPYC), summing to 43 s.", "r²SCAN relaxation (16 atoms, 180 k-points, 6 steps): 16 s on 16 vCPUs (AMD EPYC).", "r²SCAN single point with band energies (16 atoms, 224 k-points, bands at 280 k-points): 37 s on 16 vCPUs (Intel Xeon).", "Together these used 29 vCPU-minutes."]}}